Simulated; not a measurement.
{"formula": "InAlAs2", "space_group": "I-42d", "property": "point defect", "of": {"defect": "As on In's site"}, "method": {"name": "DD-RSH-CAM supercell at one k-point, with the atoms held where r²SCAN+rVV10 left them after a search in PBEsol, and corrected for its size", "program": "VASP 6.6.1, with our DFT code for the band gap and the permittivities, and pydefect 0.10.1 for the correction", "known_error": "This sort of defect wasn't checked systematically, but donors' levels deeper than 0.1 eV were 0.4 eV from measured ones on average, and anion vacancies' 0.2 eV."}, "notes": ["Charges from +2 to −4 were calculated, in a supercell of 48 atoms whose images lie 11.0 Å apart. There, at one mean-value k-point, away from Γ, VASP relaxed 27 defect structures with PBEsol, and then, with r²SCAN+rVV10, the best at each charge that the defect held. A relaxation stops, often at its first step in the second functional, once it is predicted to gain under 4 meV more in the first or 8 meV in the second, and that gain is counted. One that runs out of steps may have up to 50 meV left. The size correction (after Kumagai and Oba) uses a static permittivity of 12.2 to 12.3 by axis.", "VASP then ran DD-RSH-CAM on four of the defect's structures and on the perfect cell, with the atoms held. Those are the states that were stable in r²SCAN or might become so, and the hybrid hasn't tested any other charge. The valence-band top is the perfect cell's highest level, moved by r²SCAN's step from its k-point to the true top, and the gap of 1.8 eV is DD-RSH-CAM's by our DFT code. DD-RSH-CAM's share of exact exchange falls from 100% at short range to 10% at long range, which is the inverse of the crystal's electronic permittivity, and is half way between at 0.4 Å.", "Only the nearest neighbours are listed, so longer bonds may be left out.", "The remaining notes are on the crystal's structure and ground state.", "The gap in r²SCAN+rVV10 is typically 20 to 30% too narrow, by our tests."], "values": {"host_band_gap_eV": 1.79, "stable_charges": [2, 1, 0], "transition_levels": [{"charges": "+2/+1", "above_valence_band_eV": 0.49, "below_conduction_band_eV": 1.31}, {"charges": "+1/0", "above_valence_band_eV": 0.89, "below_conduction_band_eV": 0.9}]}, "structure": {"cell": {"a": 5.871, "c": 11.689}, "sites": [["In", "4a", 0, 0, 0], ["Al", "4b", 0, 0, 0.5], ["As", "8d", 0.2761, 0.25, 0.125]], "relaxed_in": "r²SCAN+rVV10", "starting_structure": "a calculated one from the Alexandria database"}, "ground_state": {"method": "r²SCAN+rVV10", "program": "our DFT code", "energy_above_hull_meV_per_atom": 0, "magnetic_order": "none"}, "notes_on_the_results": {"notes": ["As the Fermi level rises through the gap, the defect's charge goes from +2 to +1, then 0. (+2/+1) lies 0.49 eV above the valence-band top and 1.31 eV below the conduction-band bottom. (+1/0) lies 0.89 eV above the valence-band top and 0.90 eV below the conduction-band bottom. No negative state was found to be stable in the gap (though the crossing (0/−1) lies only 0.20 eV inside the conduction band).", "Counting from the valence-band top, the study from r²SCAN+rVV10's energies, in HSE06's gap of 1.6 eV, has (+2/+1) at 0.28 eV; (+1/0) at 0.72 eV. That puts (+2/+1) 1.36 eV and (+1/0) 0.92 eV below HSE06's conduction-band bottom.", "At a charge of +2, it has 4 As at 2.50 Å, where In had 4 As at 2.63 Å. At a charge of +1, with one unpaired electron and 79% of the atoms' spin on five As, it has 4 As at 2.56 Å, where In had 4 As at 2.63 Å. At a charge of 0, it has 4 As at 2.60 to 2.65 Å, where In had 4 As at 2.63 Å.", "The remaining notes are on the crystal's structure and ground state.", "An estimate puts this formula's other structure higher. It rests on a stored DFT result in our DFT code's r²SCAN, shifted by a fit to the scale of our DFT code's r²SCAN+rVV10. Only the shift depends on a structure that a learned potential relaxed."]}, "run_times": {"this_property": ["Our DFT code, r²SCAN DFPT permittivity and Born charges with their ground state (8 atoms, 147 k-points, 8×8×8 k-mesh for the density and further k-points of its own for the field's response): 35 s on 16 vCPUs (AMD EPYC).", "Our DFT code, RPA@r²SCAN dielectric matrix at one q-point with its ground state (8 atoms, 4 k-points, 840 empty bands, 150 eV screening cutoff): 10 s on 16 vCPUs (AMD EPYC).", "Our DFT code, DD-RSH-CAM single point (8 atoms, 75 k-points): 41 s on 16 vCPUs (AMD EPYC).", "Our DFT code, DD-RSH-CAM's screened stand-in single point with band energies (8 atoms, 75 k-points, bands at 3 k-points): 46 s on 16 vCPUs (AMD EPYC).", "Our DFT code, r²SCAN single point, 2 runs (8 atoms): 7 s (75 k-points) and 9 s (200 k-points) on 4 vCPUs (AMD EPYC).", "Our DFT code, r²SCAN single point with band energies, 3 runs (8 atoms): from 5 s (5×5×5 k-mesh, bands at 4 k-points) to 12 s (75 k-points, bands at 49 k-points) on 4 vCPUs (AMD EPYC), summing to 26 s.", "Our DFT code, HSE06 single point with band energies (8 atoms, 75 k-points, bands at 3 k-points): 39 s on 16 vCPUs (AMD EPYC).", "Our DFT code, r²SCAN DFPT Γ-point phonons, permittivity and Born charges with their ground state (8 atoms, 147 k-points, 8×8×8 k-mesh for the density and further k-points of its own for the field's response): 49 s on 16 vCPUs (AMD EPYC).", "pydefect, finite-size charge corrections, 30 runs: 1 to 3 s each on 4 vCPUs, summing to 61 s.", "Its runs, timed or not, include those on the perfect crystal, and the semilocal search for the defect's structures."]}}